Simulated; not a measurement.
{"formula": "In3AlO6", "space_group": "R-3", "property": "elastic stiffness", "method": {"name": "r²SCAN, from the stresses under strains of about 1% with the atoms relaxed, at 0 K", "program": "dft", "known_error": "In our tests of r²SCAN on semiconductors and insulators without moments, the bulk modulus was typically 6% from the measured one (167 crystals), and the shear modulus 4%, mostly too high (57)."}, "notes": ["The constants are the independent ones, in Voigt's notation, with x along a and y in the plane of a and b.", "The first three moduli are a polycrystal's, as Hill's means of Reuss's and Voigt's bounds, and they give the sound speeds and the Debye temperature. The hydrostatic bulk modulus is a single crystal's, in the limit of zero pressure. The minimum conductivity is Cahill's estimate of what vibrations alone would carry in the same solid fully disordered, at high temperature, and isn't the crystal's.", "An elastically stable crystal can still have unstable vibrations.", "The remaining notes are on the crystal's structure and ground state.", "The gap of an oxide of Zn, Cd, In or tetravalent Sn in r²SCAN is often half the real one."], "structure": {"cell": {"a": 8.849, "c": 10.463}, "sites": [["In", "18f", 0.0422, 0.2669, 0.2066], ["Al", "3a", 0, 0, 0], ["Al", "3b", 0, 0, 0.5], ["O", "18f", 0.0247, 0.1979, 0.4031], ["O", "18f", 0.0266, 0.1829, 0.8878]], "relaxed_in": "r²SCAN", "starting_structure": "a calculated one from the Alexandria database"}, "values": {"bulk_modulus_GPa": 181, "shear_modulus_GPa": 78.4, "young_modulus_GPa": 206, "poisson_ratio": 0.31, "elastically_stable": true, "elastic_constants_GPa": {"C11": 309, "C12": 123, "C13": 130, "C33": 255, "C44": 75.7, "C14": -10.3, "C15": 21.4}, "density_g_per_cm3": 6.56, "hydrostatic_bulk_modulus_GPa": 181, "bulk_modulus_bounds_GPa": [181, 182], "shear_modulus_bounds_GPa": [75.3, 81.6], "universal_anisotropy_index": 0.43, "bulk_over_shear_modulus": 2.31, "young_moduli_along_x_y_z_GPa": [218, 218, 177], "linear_compressibilities_along_x_y_z_per_TPa": [1.64, 1.64, 2.26], "longitudinal_sound_speed_km_per_s": 6.6, "transverse_sound_speed_km_per_s": 3.46, "mean_sound_speed_km_per_s": 3.87, "debye_temperature_K": 505, "minimum_lattice_thermal_conductivity_W_per_m_K": 1.4}, "ground_state": {"method": "r²SCAN", "program": "dft", "energy_above_hull_meV_per_atom": 25, "magnetic_order": "none"}, "run_times": {"this_property": ["r²SCAN relaxation in a fixed cell for the elastic constants, 5 runs (20 atoms, 81 k-points): from 13 s (3 steps) to 36 s (5 steps) on 16 vCPUs, summing to 2.2 min."]}}